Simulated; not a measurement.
{"formula": "LaSbO4", "space_group": "P2_1/c", "property": "Bader charges", "method": {"name": "r²SCAN, with Bader's analysis of the density", "program": "our DFT code", "known_error": "In our tests on over 100 crystals, our DFT code's and VASP's mean charges of an element differed by 0.01 e in the median, and by about 0.3 e at most, in perchlorates, where our DFT code's match a calculation with all the electrons."}, "notes": ["A Bader charge is not an oxidation state: in a salt it's usually smaller, and in an alloy it also counts how the atoms share the space.", "Our own script averages the atoms' charges, and gives any maximum of the density on a bond between two like atoms of a non-metal or metalloid to those atoms.", "The values leave out spin–orbit coupling.", "The remaining notes are on the crystal's structure and ground state.", "A crystal with this formula and space group has been made, but this one began from another, predicted structure, and needn't have the same arrangement of atoms.", "The gap in r²SCAN is typically 20 to 30% too narrow, by our tests."], "structure": {"cell": {"a": 7.731, "b": 5.602, "c": 7.785, "beta": 101.72}, "sites": [["La", "4e", 0.1556, 0.2299, 0.404], ["Sb", "4e", 0.3352, 0.7342, 0.2016], ["O", "4e", 0.122, 0.5266, 0.1728], ["O", "4e", 0.1701, 0.5038, 0.6363], ["O", "4e", 0.3319, 0.6567, 0.9488], ["O", "4e", 0.4444, 0.083, 0.7882]], "relaxed_in": "r²SCAN", "starting_structure": "a calculated one from the Alexandria database"}, "values": {"mean_charges_e": {"La": 2.22, "Sb": 3.08, "O": -1.33}, "mean_basin_volumes_Å3": {"La": 18.3, "Sb": 9.1, "O": 13.8}}, "ground_state": {"method": "r²SCAN", "program": "our DFT code", "energy_above_hull_meV_per_atom": 0, "magnetic_order": "none"}, "run_times": {"this_property": ["Our DFT code, r²SCAN single point with Bader charges (24 atoms, 120 k-points): 19 s on 16 vCPUs (AMD EPYC)."]}}